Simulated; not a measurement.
{"formula": "Y5IrIn4", "space_group": "P4/mmm", "property": "Bader charges", "method": {"name": "r²SCAN, with Bader's analysis of the density", "program": "our DFT code", "known_error": "In our tests on over 100 crystals, our DFT code's and VASP's mean charges of an element differed by 0.01 e in the median, and by about 0.3 e at most, in perchlorates, where our DFT code's match a calculation with all the electrons."}, "notes": ["Sites are numbered by element in the order of the structure's list, and are given only where an element's atoms differ by 0.05 e or more.", "A Bader charge is not an oxidation state: in a salt it's usually smaller, and in an alloy it also counts how the atoms share the space.", "Our own script averages the atoms' charges, and gives any maximum of the density on a bond between two like atoms of a non-metal or metalloid to those atoms.", "Electrons between the atoms, as in an electride, count as an atom's unless the density has a maximum there.", "The values leave out spin–orbit coupling."], "caution": "The crystal's structure or ground state is in some doubt; see the notes after the results.", "structure": {"cell": {"a": 3.463, "c": 21.005}, "sites": [["Y", "1a", 0, 0, 0], ["Y", "2g", 0, 0, 0.209], ["Y", "2g", 0, 0, 0.4208], ["Ir", "1d", 0.5, 0.5, 0.5], ["In", "2h", 0.5, 0.5, 0.1043], ["In", "2h", 0.5, 0.5, 0.3117]], "relaxed_in": "r²SCAN", "starting_structure": "a calculated one from the Alexandria database"}, "values": {"mean_charges_e": {"Y": 1.46, "Ir": -2.07, "In": -1.3}, "charges_of_unlike_sites_e": {"Y1": 1.36, "Y2": 1.36, "Y3": 1.6, "In1": -1.35, "In2": -1.26}, "mean_basin_volumes_Å3": {"Y": 17.5, "Ir": 29.2, "In": 33.7}}, "ground_state": {"method": "r²SCAN", "program": "our DFT code", "energy_above_hull_meV_per_atom": 34, "magnetic_order": "ferrimagnetic", "kind_of_order_is_decided_in_this_method": false}, "notes_on_the_results": {"notes": ["The remaining notes are on the crystal's structure and ground state.", "The magnetic order is undecided, since the lowest states are too close to rank with confidence. DFT often gives a metal weak moments that the real one lacks, so this one's may not be real."]}, "run_times": {"this_property": ["Our DFT code, r²SCAN single point with Bader charges (10 atoms, 392 k-points, spin-polarised): 37 s on 16 vCPUs (AMD EPYC)."]}}